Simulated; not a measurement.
{"formula": "SrPtGa", "space_group": "P6_3/mmc", "property": "electric field gradients and quadrupole couplings", "method": {"name": "r²SCAN", "program": "dft", "known_error": "These runs use's own PAW data, which differ from the ground state's."}, "notes": ["The gradients are for atoms at rest. Vzz is the tensor's principal value of largest size. A coupling is the size of eQVzz/h, for the isotope's tabulated quadrupole moment Q (Stone, IAEA, INDC(NDS)-0833, 2021).", "Spin–orbit coupling is left out, which can move the gradients at and beside Pt. In our tests it moved some heavy elements' by next to nothing, and Bi's in Bi₂Se₃ by over half.", "We haven't compared a gradient at Pt with measurement, so the known error doesn't cover it."], "caution": "Some of these results are doubtful; see the notes after them.", "values": {"sites": {"Sr": {"Vzz_1e21_V_per_m2": -5.15, "asymmetry": 0.0, "isotope": "87Sr", "quadrupole_coupling_size_MHz": 38.0, "highest_NQR_line_MHz": 6.33}, "Pt": {"Vzz_1e21_V_per_m2": 21.1, "asymmetry": 0.0, "Vzz_axis": "along c"}, "Ga": {"Vzz_1e21_V_per_m2": 12.9, "asymmetry": 0.0, "isotope": "69Ga", "quadrupole_coupling_size_MHz": 53.5, "highest_NQR_line_MHz": 26.7}}}, "structure": {"cell": {"a": 4.323, "c": 8.943}, "sites": [["Sr", "2a", 0, 0, 0], ["Pt", "2c", "1/3", "2/3", 0.25], ["Ga", "2d", "1/3", "2/3", 0.75]], "relaxed_in": "r²SCAN", "starting_structure": "a calculated one from the Alexandria database"}, "ground_state": {"method": "r²SCAN", "program": "dft", "energy_above_hull_meV_per_atom": 22, "magnetic_order": "none"}, "notes_on_the_results": {"notes": ["By Löwdin's projections in the DFT code, Pt's d orbitals hold 9.08 electrons, and dxy + dx²−y² − (dxz + dyz)/2 − dz² is −0.12, with z along the axis of Vzz. These counts move charge from anions to cations, so they compare only between sites with like neighbours, and to about 0.03 electron. A positive imbalance makes Vzz more positive, but uneven p orbitals, which aren't counted, often outweigh it.", "The gradient at Pt is what is left of large parts that cancel.", "At Sr and Ga, a coarser mesh of k-points may change the gradient by up to a quarter, or by 0.04 × 10²¹ V/m² where it is small.", "The remaining notes are on the crystal's structure and ground state.", "The crystal lies 22 meV per atom above another structure of this formula, one from Alexandria in space group P2_13."]}, "run_times": {"this_property": ["r²SCAN single point with electric field gradients (6 atoms, 3,249 k-points): 45 s on 4 vCPUs (Intel Xeon).", "r²SCAN single point with electric field gradients on a coarser k-mesh as a check (6 atoms, 1,575 k-points): 36 s on 4 vCPUs (Intel Xeon).", "r²SCAN single point (6 atoms, 864 k-points): 14 s on 4 vCPUs (AMD EPYC).", "Together these used 6.3 vCPU-minutes."]}}